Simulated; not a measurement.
{"formula": "Rb4AuI2Cl", "space_group": "P2/m", "property": "spin–orbit splittings at the band edges", "method": {"name": "r²SCAN with spin–orbit coupling", "program": "dft", "known_error": "In our tests on 11 semiconductors with no atom heavier than tellurium, r²SCAN's split-off energies were typically 5% under the measured ones (in Carrier and Wei, arXiv:cond-mat/0403409), while its gaps are usually too narrow, and its spin splittings have had only one test against measurement (Sakano et al., arXiv:1205.3005)."}, "notes": ["The bands, and so the gap, were made self-consistent with spin–orbit coupling, with no atom moved.", "The crystal has an inversion, which with time reversal keeps every level twofold, so no band's spins are split.", "Coordinates of k are in the reciprocal axes of the conventional cell.", "The remaining notes are on the crystal's structure and ground state.", "In our tests on compounds of Rh, Ir, Pd, Pt or Au with oxygen or a halogen, the gap in r²SCAN+rVV10 was typically 30 to 50% narrower than HSE06's, which may itself be too wide.", "With spin–orbit coupling a gap in r²SCAN+rVV10 is usually too narrow, so it needn't be nearer the real one than the gap without."], "structure": {"cell": {"a": 8.555, "b": 4.943, "c": 8.595, "beta": 109.41}, "sites": [["Rb", "2m", 0.2246, 0, 0.7352], ["Rb", "2n", 0.2287, 0.5, 0.2499], ["Au", "1a", 0, 0, 0], ["I", "1e", 0.5, 0.5, 0], ["I", "1g", 0.5, 0, 0.5], ["Cl", "1f", 0, 0.5, 0.5]], "relaxed_in": "r²SCAN+rVV10", "starting_structure": "a calculated one from the Alexandria database"}, "values": {"r²SCAN_gap_without_the_coupling_eV": 3.74, "r²SCAN_gap_with_the_coupling_eV": 3.55, "valence_top_at": "zone-boundary point k = (0.5, 0, 0)", "conduction_bottom_at": "near k = (0.04, 0.5, 0.29)", "valence_spin_splitting_meV": 0, "valence_spin_splitting_coefficient_α_eV_Å": 0, "conduction_spin_splitting_meV": 0, "conduction_spin_splitting_coefficient_α_eV_Å": 0}, "ground_state": {"method": "r²SCAN+rVV10", "program": "dft", "energy_above_hull_meV_per_atom": 42, "magnetic_order": "none"}, "notes_on_the_results": {"notes": ["Without the coupling, neither edge is a threefold level that lies clear of the other bands, so no split-off energy is given."]}, "run_times": {"this_property": ["r²SCAN single point, 2 runs (8 atoms): 11 s (32 k-points) and 23 s (120 k-points) on 4 vCPUs (Intel Xeon).", "r²SCAN single point with band energies, 3 runs (8 atoms, 32 k-points): from 15 s (bands at 10 k-points) to 32 s (bands at 69 k-points) on 4 vCPUs (Intel Xeon), summing to 75 s.", "r²SCAN+SOC single point with band energies (8 atoms, 32 k-points, with a search for the band edges over many further k-points): 20 s on 16 vCPUs (Intel Xeon).", "Together these used 13 vCPU-minutes."]}}